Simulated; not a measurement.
{"formula": "Zr6AuGa", "space_group": "Pm-3", "property": "optical response and colour of a metal", "method": {"name": "r²SCAN", "program": "dft", "known_error": "In our tests on 21 metals, its reflectance near 633 nm missed the measured one by 4 percentage points in the median, but by 19 to 28 in copper, TiN and AuAl₂, and in an earlier test by 38 in VN."}, "notes": ["The spectrum is that of independent particles, without local fields or spin–orbit coupling. The free electrons' damping isn't calculated, but taken as 0.1 eV. The transitions between bands are smeared by 0.1 eV, and their lifetimes, which would smooth peaks and dips, are left out.", "A reflectance is a flat surface's at normal incidence, and the colour is that of its mirror reflection in daylight. They and ε are means over polarisations. The film is free-standing and has that mean ε, and the sunlight is AM1.5G. The sphere is far smaller than the wavelength, and a value for a range is a mean over photon energy.", "The lowest plasmon is taken as the first energy at which ε₁ rises through zero with an ε₂ under 2, or under 5 if that zero is sharp. The strongest peak of energy loss can lie far higher. Over 8 eV ε₁ often grazes zero, so the plasmon can be many eV wide, and another zero could have counted. Its energy hasn't been tested against measurement."], "structure": {"cell": {"a": 5.494}, "sites": [["Zr", "6f", 0.2486, 0, 0.5], ["Au", "1a", 0, 0, 0], ["Ga", "1b", 0.5, 0.5, 0.5]], "relaxed_in": "r²SCAN", "starting_structure": "a guess, made by putting other elements into a known structure and scaling its cell"}, "values": {"unscreened_plasma_energy_of_free_electrons_eV": 3.22, "lowest_plasmon_eV": 16.03, "interband_onset_eV": null, "reflectance_percent": {"450 nm": 60, "550 nm": 67, "633 nm": 73, "650 nm": 72}, "permittivity_at_633_nm": {"ε1": -19, "ε2": 28}, "interband_ε2": {"0.5 eV": 73, "0.75 eV": 80, "1 eV": 57, "1.25 eV": 48, "1.5 eV": 42, "2 eV": 25, "3 eV": 11, "5 eV": 6.8}, "plasmonic_quality_−ε1/ε2_at_633_nm": 0.68, "colour_CIELAB": {"L*": 86, "a*": 2, "b*": 7, "C*": 7}, "sunlight_absorbed_by_an_opaque_piece_percent": 33, "daylight_through_a_10_nm_film_percent": 21, "absorption_of_a_small_sphere_in_water_um2_per_um3": {"400 to 700 nm": 15, "700 to 1350 nm": 3.1}, "mean_interband_ε2_from_800_to_2500_nm": 60}, "ground_state": {"method": "r²SCAN", "program": "dft", "energy_above_hull_meV_per_atom": 19, "magnetic_order": "none"}, "notes_on_the_results": {"notes": ["The mean ε₁ first rises through zero at 0.47 eV, but with an ε₂ of 82 that is too damped to count as a plasmon. The lowest zero that is sharp, or has little loss, is the plasmon at 16.03 eV.", "Up to 8 eV, the mean ε₂ of the transitions between bands has a local peak of 11 at 6.0 eV. It is already over 1 at 0.3 eV, the lowest energy that is looked at, so no onset is given. A clear window, in which it stays under 1 just above the plasmon, is looked for only where the plasmon lies under 5 eV.", "The absorption of a small sphere of it in water has no strong, clear peak between 0.5 and 5 eV, but rises to 59 μm² per μm³ by 5 eV. The sphere's plasmon needs ε₁ near −3.5 and a small ε₂."]}, "run_times": {"this_property": ["r²SCAN single point with independent-particle optics (8 atoms, 432 k-points, 131 bands, k·p interpolation between the k-points): 41 s on 4 vCPUs (AMD EPYC)."]}}